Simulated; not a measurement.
{"formula": "Pr3CCl5", "space_group": "C2/c", "property": "band gap", "method": {"name": "HSE06, without phonons or spin–orbit coupling", "program": "our DFT code", "known_error": "In our tests on six semiconductors with 4f electrons in the core, HSE06's gap was narrower than the measured one, mostly an edge of absorption, by 0.35 eV on average and by up to 0.6."}, "notes": ["HSE06's band edges were sought on its k-mesh, at points where the ground state's bands lie at or near their edges, and where its own levels pointed to a narrower gap. So a place that symmetry doesn't fix is usually taken from those bands, and is only rough.", "Real 4f levels can lie within the gap, and absorb light below it.", "Coordinates of k are in the reciprocal axes of the conventional cell.", "The remaining notes are on the crystal's structure and ground state.", "Pr is calculated as trivalent, with its 4f electrons held in the core, so their moment and levels are left out. Its PAW file is pslibrary's, regenerated with an added f projector that was set by agreement with VASP."], "caution": "The crystal's structure or ground state is in some doubt; see the notes after the results.", "values": {"band_gap_eV": 3.14, "gap_type": "indirect", "valence_top_at": "Γ", "conduction_bottom_at": "near k = (0, 0.67, 0)", "least_direct_gap_eV": 3.2, "least_direct_gap_at": "near k = (0.5, 0.33, 0.17)"}, "structure": {"cell": {"a": 13.902, "b": 8.658, "c": 15.754, "beta": 97.13}, "sites": [["Pr", "8f", 0.1266, 0.0896, 0.4365], ["Pr", "8f", 0.1412, 0.3553, 0.9531], ["Pr", "8f", 0.2149, 0.3748, 0.2045], ["C", "8f", 0.2302, 0.1181, 0.9291], ["Cl", "8f", 0.0197, 0.1363, 0.5821], ["Cl", "8f", 0.0225, 0.3786, 0.0999], ["Cl", "8f", 0.1257, 0.0904, 0.2539], ["Cl", "8f", 0.1312, 0.3488, 0.7625], ["Cl", "8f", 0.2397, 0.3604, 0.4044]], "relaxed_in": "r²SCAN+rVV10", "starting_structure": "a calculated one from the Materials Project"}, "ground_state": {"method": "r²SCAN+rVV10", "program": "our DFT code", "energy_above_hull_meV_per_atom": 15, "band_gap_eV": 2.55, "magnetic_order_without_4f_moments": "none"}, "notes_on_the_results": {"notes": ["The remaining notes are on the crystal's structure and ground state.", "Learned potentials relaxed some other structures of this formula and put them higher, and DFT didn't calculate them, so one may still be lower."]}, "run_times": {"this_property": ["Our DFT code, HSE06 single point with band energies (36 atoms, 9 k-points, bands at 6 k-points): 7.7 min on 32 vCPUs (AMD EPYC)."]}}